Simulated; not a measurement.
{"formula": "YScHf2As4", "space_group": "P2/m", "property": "Bader charges", "method": {"name": "r²SCAN, with Bader's analysis of the density", "program": "our DFT code", "known_error": "In our tests on over 100 crystals, our DFT code's and VASP's mean charges of an element differed by 0.01 e in the median, and by about 0.3 e at most, in perchlorates, where our DFT code's match a calculation with all the electrons."}, "notes": ["A Bader charge is not an oxidation state: in a salt it's usually smaller, and in an alloy it also counts how the atoms share the space.", "Our own script averages the atoms' charges, and gives any maximum of the density on a bond between two like atoms of a non-metal or metalloid to those atoms.", "Electrons between the atoms, as in an electride, count as an atom's unless the density has a maximum there.", "The values leave out spin–orbit coupling."], "values": {"mean_charges_e": {"Y": 1.74, "Sc": 1.64, "Hf": 1.79, "As": -1.74}, "mean_basin_volumes_Å3": {"Y": 14.8, "Sc": 11.5, "Hf": 14.3, "As": 28.2}}, "structure": {"cell": {"a": 6.734, "b": 3.888, "c": 6.792, "beta": 109.34}, "sites": [["Y", "1a", 0, 0, 0], ["Sc", "1e", 0.5, 0.5, 0], ["Hf", "1f", 0, 0.5, 0.5], ["Hf", "1g", 0.5, 0, 0.5], ["As", "2m", 0.2536, 0, 0.7422], ["As", "2n", 0.2602, 0.5, 0.2623]], "relaxed_in": "r²SCAN", "starting_structure": "a calculated one from the Alexandria database"}, "ground_state": {"method": "r²SCAN", "program": "our DFT code", "energy_above_hull_meV_per_atom": 26, "magnetic_order": "none"}, "run_times": {"this_property": ["Our DFT code, r²SCAN single point with Bader charges (8 atoms, 540 k-points): 17 s on 16 vCPUs (AMD EPYC)."]}}